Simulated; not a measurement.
{"formula": "Ba2TiGe2O8", "space_group": "P4bm", "property": "large polarons", "method": {"name": "r²SCAN, by Fröhlich's model and Feynman's solution of it, from the band masses, the Born charges and the vibrations at Γ", "program": "dft", "known_error": "In our tests on six simple semiconductors and halides, the electrons' coupling lay within 20% of the value that follows from measurements in five (listed by Devreese, arXiv:cond-mat/0004497) and was half of it in CuCl (whose measured phonon we took from memory), and holes, edges of d or f bands and compounds of Pb, Bi or Po weren't tested."}, "notes": ["Masses are in electron masses, at the polar phonons' energy from each band edge, and α is the Fröhlich coupling. The model leaves out short-range forces, which can trap a carrier whatever its α.", "Here k is in the reciprocal vectors of the cell that is given.", "The remaining notes are on the crystal's structure and ground state.", "A measured crystal that otherwise matches it is reported with a distortion to a lower symmetry, which the calculated one lacks.", "In a wide-gap oxide of Ti, V, Nb, Ta, Mo or W, the gap in r²SCAN is typically 0 to 15% below the measured edge of absorption, by our tests."], "caution": "Some of these results are doubtful; see the notes after them.", "structure": {"cell": {"a": 8.762, "c": 5.365}, "sites": [["Ba", "4c", 0.172, 0.672, 0], ["Ti", "2a", 0, 0, 0.4425], ["Ge", "4c", 0.3681, 0.8681, 0.4784], ["O", "2a", 0, 0, 0.7568], ["O", "2b", 0.5, 0, 0.3414], ["O", "4c", 0.3729, 0.8729, 0.7972], ["O", "8d", 0.0806, 0.1985, 0.3296]], "relaxed_in": "r²SCAN", "starting_structure": "a measured one from the Crystallography Open Database"}, "values": {"electron_frohlich_coupling": 7.89, "electron_polaron_binding_meV": null, "electron_polaron_mass_m_e": null, "hole_frohlich_coupling": null, "hole_polaron_binding_meV": null, "hole_polaron_mass_m_e": null, "mean_longitudinal_polar_phonon_meV": 34}, "ground_state": {"method": "r²SCAN", "program": "dft", "energy_above_hull_meV_per_atom": 9, "magnetic_order": "none"}, "notes_on_the_results": {"notes": ["ε∞ is 3.28 and ε₀ is 21.2, and 1/ε∞ − 1/ε₀, as a mean over directions, is 0.253. The longitudinal polar modes that screen most lie between 7 and 104 meV. One mean stands for them only roughly.", "Electrons, at Γ: the conductivity mass is 3.0, and α uses ⟨√m⟩² = 2.0, over 2 bands. Summed over the polar modes, α is 7.89, and with a mean phonon of 34 meV the length √(ħ/2mω) is 7.5 Å. The polaron is bound by 326 meV, and its mass is 120. With the band's anisotropy, the coupling adds to the polaron's mass, to first order, as α = 9.33 would in a round band. The bands' mixing, which is left out, would make the polaron heavier. By direction and band, the masses run from about 0.60 to 21 or more, so one mass stands for them only roughly. The polaron's binding and mass count as no value, since so strongly coupled a carrier may well trap itself and hop, which a large polaron's model doesn't describe.", "Holes, at a point near k = (0.25, 0.25, 0): the conductivity mass is 0.81, and α uses ⟨√m⟩² = 3.6. Summed over the polar modes, α is 10.49, and with a mean phonon of 34 meV the length √(ħ/2mω) is 5.6 Å. The polaron is bound by 497 meV, and its mass is 250. With the band's anisotropy, the coupling adds to the polaron's mass, to first order, as α = 14.34 would in a round band. By direction and band, the masses run from about 1.7 to 37 or more, so one mass stands for them only roughly. The polaron's binding and mass are unsure, since so strongly coupled a carrier may well trap itself and hop, which a large polaron's model doesn't describe. The conductivity mass and the polaron's mass are unsure, since they depend on how the band is interpolated and averaged between the calculated directions. None of these numbers for the holes counts as a value, since their band is so far from a parabola that the conductivity mass may be far too light, and since in r²SCAN another valley at a point near k = (0.24, 0.24, 0), or a flat stretch of the band, lies within 0.05 eV of their edge, and the model leaves that out.", "Each band within 0.12 eV of an edge is calculated out to 0.4 Å⁻¹ from it, and interpolated smoothly between the calculated directions. The conductivity mass is from the carriers' mean squared speed in those bands, by Boltzmann's weights. Their kT is set to two fifths of the phonons' energy, so that a parabolic band's current would be carried at that energy.", "For the coupling and the range of masses, a band is taken as a parabola in each direction, which understates α and the polaron's mass where it flattens further out. Where it doesn't reach the phonons' energy, the parabola is fitted where it comes nearest to that, and is rough. In the coupling, a split-off band counts by its Boltzmann factor at 300 K, or is left out if it's over 0.04 eV away and flat in some direction. A polaron's mass is the conductivity mass times the factor that Feynman's whole solution gives for the ellipsoid that best fits its band.", "The stiffness against its softest strain is too small, or too uncertain, to tell whether the structure is mechanically stable.", "The remaining notes are on the crystal's structure and ground state.", "The crystal's relaxation began in space group Cmm2 with 26 atoms in the primitive cell, and ended within 0.03 Å of the higher symmetry of space group P4bm."]}, "run_times": {"this_property": ["r²SCAN DFPT Γ-point phonons, permittivity and Born charges with their ground state (26 atoms, 24 k-points): 15 min on 16 vCPUs (Intel Xeon).", "r²SCAN single point with band energies, 5 runs (26 atoms, 24 k-points): from 13 s (bands at 18 k-points) to 42 s (bands at 98 k-points) on 16 vCPUs (AMD EPYC), summing to 2.3 min.", "r²SCAN single point with band energies, 3 runs (26 atoms, 24 k-points): from 35 s (bands at 6 k-points) to 45 s (bands at 8 k-points) on 4 vCPUs (AMD EPYC), summing to 2.0 min.", "Together these used 4.8 vCPU-hours."]}}